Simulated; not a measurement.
{"formula": "HfZrFeCo", "space_group": "F-43m", "property": "optical response and colour of a metal", "method": {"name": "r²SCAN", "program": "dft", "known_error": "In our tests on 21 metals, its reflectance near 633 nm missed the measured one by 4 percentage points in the median, but by 19 to 28 in copper, TiN and AuAl₂, and in an earlier test by 38 in VN."}, "notes": ["The spectrum is that of independent particles, without local fields or spin–orbit coupling. The free electrons' damping isn't calculated, but taken as 0.1 eV. The transitions between bands are smeared by 0.1 eV, and their lifetimes, which would smooth peaks and dips, are left out.", "A reflectance is a flat surface's at normal incidence, and the colour is that of its mirror reflection in daylight. They and ε are means over polarisations. The film is free-standing and has that mean ε, and the sunlight is AM1.5G. The sphere is far smaller than the wavelength, and a value for a range is a mean over photon energy.", "These are the figures of the magnetic order that is given, and can change much with that order. The plasma energy and colour can be far off if the moments are false.", "The lowest plasmon is taken as the first energy at which ε₁ rises through zero with an ε₂ under 2, or under 5 if that zero is sharp. The strongest peak of energy loss can lie far higher. Over 8 eV ε₁ often grazes zero, so the plasmon can be many eV wide, and another zero could have counted. Its energy hasn't been tested against measurement.", "The remaining notes are on the crystal's structure and ground state.", "r²SCAN puts the magnetic metals Cr, Fe and Co too low in energy beside many of their compounds, so one that has been made can seem unstable, most of all where that element is among its competing phases.", "r²SCAN can give a metal moments that are too large, or that the real one lacks, and can choose the wrong order."], "structure": {"cell": {"a": 6.352}, "sites": [["Hf", "4a", 0, 0, 0], ["Zr", "4b", 0.5, 0.5, 0.5], ["Fe", "4c", 0.25, 0.25, 0.25], ["Co", "4d", 0.75, 0.75, 0.75]], "relaxed_in": "r²SCAN", "starting_structure": "a calculated one from the Alexandria database"}, "values": {"unscreened_plasma_energy_of_free_electrons_eV": 4.69, "lowest_plasmon_eV": 14.58, "interband_onset_eV": null, "reflectance_percent": {"450 nm": 50, "550 nm": 52, "633 nm": 50, "650 nm": 49}, "permittivity_at_633_nm": {"ε1": 12, "ε2": 22}, "interband_ε2": {"0.5 eV": 38, "0.75 eV": 17, "1 eV": 15, "1.25 eV": 14, "1.5 eV": 14, "2 eV": 23, "3 eV": 17, "5 eV": 13}, "colour_CIELAB": {"L*": 77, "a*": 0, "b*": 1, "C*": 1}, "sunlight_absorbed_by_an_opaque_piece_percent": 47, "daylight_through_a_10_nm_film_percent": 20, "absorption_of_a_small_sphere_in_water_um2_per_um3": {"400 to 700 nm": 11, "700 to 1350 nm": 6.6}, "mean_interband_ε2_from_800_to_2500_nm": 17}, "ground_state": {"method": "r²SCAN", "program": "dft", "energy_above_hull_meV_per_atom": 53, "magnetic_order": "ferromagnetic"}, "notes_on_the_results": {"notes": ["The mean ε₁ first rises through zero at 1.18 eV, but with an ε₂ of 16 that is too damped to count as a plasmon. The lowest zero that is sharp, or has little loss, is the plasmon at 14.58 eV.", "Up to 8 eV, the mean ε₂ of the transitions between bands has a local peak of 23 at 2.1 eV. It is already over 1 at 0.3 eV, the lowest energy that is looked at, so no onset is given. A clear window, in which it stays under 1 just above the plasmon, is looked for only where the plasmon lies under 5 eV.", "Between 0.5 and 5 eV, a small sphere of it in water absorbs with its most prominent peak at 1.24 eV, where its cross-section for each volume is 7.9 μm² per μm³ and ε is 1.8 + 15i. By 5 eV that cross-section has risen further, to 42. The sphere's plasmon needs ε₁ near −3.5 and a small ε₂."]}, "run_times": {"this_property": ["r²SCAN single point with independent-particle optics (4 atoms, 15×15×15 k-mesh, 77 bands, k·p interpolation between the k-points, spin-polarised): 1.9 min on 4 vCPUs (AMD EPYC)."]}}